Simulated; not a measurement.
{"formula": "Ba2RhP", "space_group": "R3m", "property": "band gap", "method": {"name": "HSE06, without phonons or spin–orbit coupling", "program": "dft", "known_error": "In our tests HSE06 closed several narrow gaps, of up to 0.3 eV, and an optical one of 0.75 eV. A zero can also be false where the real crystal has a lower symmetry."}, "values": {"band_gap_eV": 0.0}, "structure": {"cell": {"a": 4.262, "c": 26.21}, "sites": [["Ba", "3a", 0, 0, 0], ["Ba", "3a", 0, 0, 0.157], ["Rh", "3a", 0, 0, 0.4116], ["P", "3a", 0, 0, 0.7454]], "relaxed_in": "r²SCAN+rVV10", "starting_structure": "a calculated one from the Alexandria database"}, "ground_state": {"method": "r²SCAN+rVV10", "program": "dft", "energy_above_hull_meV_per_atom": 55, "band_gap_eV": 0.0, "magnetic_order": "none"}, "run_times": {"this_property": ["HSE06 single point with band energies (4 atoms, 100 k-points, bands at 5 k-points): 17 s on 16 vCPUs (AMD EPYC)."]}}